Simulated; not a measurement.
{"formula": "Zr3TiIn2", "space_group": "Cmmm", "property": "magnetic ground state among collinear orders", "method": {"name": "r²SCAN", "program": "dft", "known_error": "On metals with no moment on V to Ni or in an f shell in our tests, it told rightly whether a magnet has a net moment or is an antiferromagnet in 4 of 7, gave moments to 7 of 18 that have no magnetic order, and made weak magnets' moments several times too large. Its competing phases and elements may have used any of our builds. Put on one zero, their energies agreed within 0.13 meV per atom in nine of ten, but about one magnetic run in fifty ended in another state."}, "structure": {"cell": {"a": 4.286, "b": 13.525, "c": 8.908}, "sites": [["Zr", "4k", 0, 0, 0.2485], ["Zr", "8n", 0, 0.3321, 0.2357], ["Ti", "4i", 0, 0.1747, 0], ["In", "2b", 0.5, 0, 0], ["In", "2c", 0.5, 0, 0.5], ["In", "4j", 0, 0.1691, 0.5]], "relaxed_in": "r²SCAN", "starting_structure": "a calculated one from the Alexandria database"}, "values": {"magnetic_order": "none", "kind_of_order_is_decided_in_this_method": true, "net_moment_μB_per_formula_unit": 0.0}, "ground_state": {"method": "r²SCAN", "program": "dft", "energy_above_hull_meV_per_atom": 44}, "notes_on_the_results": {"notes": ["No lower state came from starting with parallel or opposed spins."]}}